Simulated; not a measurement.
{"formula": "WFe2Zn", "space_group": "Fm-3m", "property": "magnetic moments under pressure", "method": {"name": "r²SCAN, from cells of slightly less and more volume with the shape and atoms relaxed, at 0 K", "program": "dft", "known_error": "In our tests of r²SCAN on three strongly magnetic metals, the net moment's fall with pressure was within 12% of the measured one in two of them, but three times too small in YFe₂, and in 29 crystals whose d ln m/d ln V was 1 or more, another meta-GGA found no magnetic order in half, and typically differed by a factor of two in the rest."}, "notes": ["The values leave out spin–orbit coupling.", "The remaining notes are on the crystal's structure and ground state.", "r²SCAN puts the magnetic metals Cr, Fe and Co too low in energy beside many of their compounds, so one that has been made can seem unstable, most of all where that element is among its competing phases.", "r²SCAN can give a metal moments that are too large, or that the real one lacks, and can choose the wrong order."], "caution": "The crystal's structure or ground state is in some doubt; see the notes after the results.", "structure": {"cell": {"a": 5.917}, "sites": [["W", "4a", 0, 0, 0], ["Fe", "8c", 0.25, 0.25, 0.25], ["Zn", "4b", 0.5, 0.5, 0.5]], "relaxed_in": "r²SCAN", "starting_structure": "a calculated one from the Alexandria database"}, "values": {"log_moment_slope_with_log_volume": 1.45, "hydrostatic_bulk_modulus_GPa": 180}, "ground_state": {"method": "r²SCAN", "program": "dft", "energy_above_hull_meV_per_atom": 134, "magnetic_order": "antiferromagnetic"}, "notes_on_the_results": {"notes": ["With 2% less and more volume (steps of 0.02 in ln V), and the shape and atoms relaxed, in the same magnetic order, the pressure changes by +3.76 and −3.45 GPa, which is a bulk modulus of 180 GPa.", "The integral of the spin density's size, which is 1.39 μB per atom, changes by −2.98% when squeezed and by +2.83% when stretched, so d ln m/d ln V is 1.45.", "The remaining notes are on the crystal's structure and ground state.", "In its magnetic order, a distortion strains the crystal by up to 0.8%, which is averaged out in the structure that is given."]}, "run_times": {"this_property": ["r²SCAN relaxation in a fixed cell, 7 runs (8 atoms, 864 k-points, spin-polarised, 1 step): 13 to 25 s each on 16 vCPUs (Intel Xeon), summing to 2.0 min."]}}